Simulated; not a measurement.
{"formula": "Sr2BN2Br", "space_group": "R-3m", "property": "lattice thermal conductivity", "of": {"temperature_K": 300}, "method": {"name": "the phonons' Boltzmann equation with three-phonon, four-phonon and isotope scattering, and wave-like tunnelling between branches, on forces from r²SCAN", "program": "The DFT code, and phono3py 4.13, with our own scripts for the force constants, the four-phonon rates and the isotopes' scattering", "known_error": "In our test of r²SCAN near 300 K on 44 crystals that are bonded in three dimensions, it lay typically 13% above single crystals' measured values and 50% above polycrystals', and one in ten was off by a factor of 2. Our first tests had four-phonon rates from the quartic constants alone. With this record's method, on r²SCAN's or r²SCAN+rVV10's forces from the DFT code, 68 crystals' conductivities near 300 K lay a median of 12% above their measured values, and missed them by a factor of 1.3 on average. Most of those have no molecular ion."}, "notes": ["The crystal is taken as perfectly ordered, and any mixing of its elements on one kind of site, as in a solid solution, would usually lower the conductivity, and greatly if their masses differ widely.", "The conductivity is a mean over directions, for the perfect lattice as it is at 0 K, whether or not that survives to this temperature.", "The force constants were fitted to the forces in 124 randomly displaced supercells, with Born charges found by perturbation theory with r²SCAN.", "The strongest bonds set the cubic forces' share, which says little of a loosely held atom.", "The carriers' medians are weighted by the heat that each mode carries, and that of the free path needn't be the product of the other two. These medians follow whichever modes still carry the heat, so more scattering can raise them.", "The carriers' speed along a direction is only its part that way, and the figures that name no direction are of the mean.", "Branches are counted from the lowest at each wavevector.", "The phonons' mesh has 2,025 wavevectors, and a listed mode's share of the heat is that of all its equivalent wavevectors together. The modes nearest Γ also stand for the longer waves that the mesh misses, so their shares, and those of the lowest frequencies, depend on the mesh.", "Tunnelling between branches is in the conductivity, and is left out of the shares of the heat and of the medians.", "The grains' walls are taken to scatter every phonon. The values by axis within one grain include tunnelling.", "Wavevectors q are in the reciprocal axes of the conventional cell.", "The remaining notes are on the crystal's structure and ground state.", "The gap in r²SCAN is typically 20 to 30% too narrow, by our tests."], "caution": "Some of these results are doubtful; see the notes after them.", "values": {"conductivity_W_per_m_K": 6.3, "conductivity_by_axis_W_per_m_K": {"a": 7.7, "b": 7.7, "c": 3.6}, "isotopically_pure_conductivity_W_per_m_K": 6.4, "conductivity_in_100_nm_grains_W_per_m_K": 4.8, "conductivity_by_axis_within_one_100_nm_grain_W_per_m_K": {"a": 6.0, "b": 6.0, "c": 2.5}, "frequency_below_which_heat_is_carried_in_100_nm_grains_cm-1": {"50%": 76, "90%": 134}, "percent_of_heat_by_the_lowest_three_branches_in_100_nm_grains": 48, "lattice_thermal_diffusivity_mm2_per_s": 4.2, "isochoric_heat_capacity_MJ_per_m3_K": 1.51, "heat_carriers": {"median_free_path_nm": 20, "median_speed_km_per_s": 2.0, "median_lifetime_ps": 9.7, "percent_of_heat_capacity_that_carries_half_the_heat": 6.8}, "heat_carriers_along_the_best_direction": {"median_speed_km_per_s": 1.6, "median_lifetime_ps": 9.2, "percent_of_heat_capacity_that_carries_half_the_heat": 4.4}, "heat_carriers_along_the_worst_direction": {"median_speed_km_per_s": 1.5, "median_lifetime_ps": 15, "percent_of_heat_capacity_that_carries_half_the_heat": 1.1}, "frequency_below_which_heat_is_carried_cm-1": {"50%": 70, "90%": 126}, "percent_of_heat_by_frequency_cm-1": {"0 to 20": 9, "20 to 40": 13, "40 to 60": 19, "60 to 80": 19, "80 to 100": 17, "100 to 120": 11, "120 to 140": 5, "140 to 160": 2, "over 160": 5}, "percent_of_heat_by_branch": {"1": 19, "2": 19, "3": 17, "4": 14, "5": 8, "6": 5, "7 to 18": 18}, "modes_that_carry_the_most_heat": [{"branch": 1, "at": "q = (1/15, 0, 1/3)", "equivalent_wavevectors": 6, "frequency_cm-1": 16, "speed_km_per_s": 2.2, "lifetime_ps": 180, "percent_of_heat": 2.2}, {"branch": 2, "at": "q = (1/15, 0, 1/3)", "equivalent_wavevectors": 6, "frequency_cm-1": 18, "speed_km_per_s": 2.7, "lifetime_ps": 100, "percent_of_heat": 2.0}, {"branch": 3, "at": "q = (1/15, 0, 0)", "equivalent_wavevectors": 6, "frequency_cm-1": 29, "speed_km_per_s": 4.6, "lifetime_ps": 24, "percent_of_heat": 1.7}, {"branch": 3, "at": "q = (0, 1/15, 1/3)", "equivalent_wavevectors": 6, "frequency_cm-1": 32, "speed_km_per_s": 4.1, "lifetime_ps": 28, "percent_of_heat": 1.3}, {"branch": 3, "at": "q = (1/15, 1/15, 1/3)", "equivalent_wavevectors": 12, "frequency_cm-1": 50, "speed_km_per_s": 3.9, "lifetime_ps": 16, "percent_of_heat": 1.0}, {"branch": 3, "at": "q = (0, 0, 1/3)", "equivalent_wavevectors": 2, "frequency_cm-1": 19, "speed_km_per_s": 4.5, "lifetime_ps": 67, "percent_of_heat": 1.0}, {"branch": 2, "at": "q = (1/15, 0, 0)", "equivalent_wavevectors": 6, "frequency_cm-1": 15, "speed_km_per_s": 2.5, "lifetime_ps": 49, "percent_of_heat": 1.0}, {"branch": 1, "at": "q = (1/15, 0, 2/3)", "equivalent_wavevectors": 6, "frequency_cm-1": 20, "speed_km_per_s": 1.8, "lifetime_ps": 120, "percent_of_heat": 0.8}], "heat_capacity_weighted_anharmonic_linewidth_percent_of_frequency": 1.2, "cubic_forces_at_classical_thermal_displacements_percent_of_harmonic": 17, "four_phonon_percent_of_heat_carrying_phonons_scattering": 15, "tunnelling_percent_of_conductivity": 1}, "structure": {"cell": {"a": 4.121, "c": 26.585}, "sites": [["Sr", "6c", 0, 0, 0.252], ["B", "3a", 0, 0, 0], ["N", "6c", 0, 0, 0.0505], ["Br", "3b", 0, 0, 0.5]], "relaxed_in": "r²SCAN", "starting_structure": "a calculated one from the Materials Project"}, "ground_state": {"method": "r²SCAN", "program": "dft", "energy_above_hull_meV_per_atom": 0, "magnetic_order": "none"}, "notes_on_the_results": {"notes": ["The isotopes' scattering is by Tamura's formula, with each atom's density of modes from our own sum over 55,555 wavevectors, in place of phono3py's widths.", "The four-phonon rates are our own sum of the golden rule. Beside the quartic constants, their amplitude has the cubic ones in second order, which cancel much of the quartic term where stiff bonds swing.", "Resonances, which the three-phonon rates already count, are subtracted from the four-phonon ones, and a rate that then falls below zero is set to zero.", "The conductivity along c may not be converged, since the mesh of phonons has no more wavevectors along c than the coarser one that checks it.", "The conductivity would be 24% higher without four-phonon scattering, and 9% lower in the relaxation-time approximation.", "Our own correction for the longest sound waves, which phono3py's mesh samples poorly, gives 5% of the conductivity.", "By the fitted force constants, the lowest optical mode at Γ is 53 cm⁻¹, moving the atoms mostly perpendicular to c, with 86% of its kinetic energy on Sr and 14% on N; and the lowest mode of the waves that double the cell, at q = (0, 0, 3/2), is 26 cm⁻¹, moving the atoms mostly perpendicular to c, with 57% of its kinetic energy on Sr and 34% on Br. Under 40 cm⁻¹ the fit can be off by tens of cm⁻¹, and can hide a weak instability. A mode can be low because its atoms are heavy, so these shares needn't show which atom is held most loosely.", "A separate calculation of its harmonic spectrum, by frozen waves, found no imaginary mode at its own wavevectors."]}, "run_times": {"this_property": ["Drawing of randomly displaced supercells: 1 s on 4 vCPUs (AMD EPYC).", "r²SCAN single point, 128 runs: from 6 s (18 atoms, 2×2×2 k-mesh) to 16 s (30 atoms, 2×2×2 k-mesh) on 4 vCPUs (AMD EPYC), summing to 24 min.", "r²SCAN DFPT permittivity and Born charges with their ground state (6 atoms, 100 k-points, further k-points of its own for the field's response): 14 s on 4 vCPUs (Intel Xeon 6975P-C).", "phono3py and our own script, phonon Boltzmann transport with three-phonon scattering and randomly sampled four-phonon processes, after a fit of force constants to given forces (6 atoms, 2,025 three-phonon q-points): 12 min on 16 vCPUs (AMD EPYC).", "Together these used 4.9 vCPU-hours."]}}